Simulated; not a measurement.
{"formula": "Rb2IBr", "space_group": "R-3m", "property": "effective masses", "method": {"name": "r²SCAN+rVV10 without spin–orbit coupling or phonons, as the bare bands' conductivity masses, averaged over each edge's carriers at 300 K", "program": "The DFT code and BoltzTraP2 26.3.1", "known_error": "We have no test on bands as narrow as its holes', whose masses depend strongly on the functional, and whose real carriers often hop as small polarons, while in our tests the electrons' masses of 12 semiconductors were 8% off HSE06's."}, "notes": ["A carrier's mass is the harmonic mean over directions.", "The distance to the next band is the least at one k-point, among the states within 0.1 eV of the edge.", "Spin–orbit coupling on its heavy atoms can change the masses markedly.", "Spin–orbit coupling splits a degenerate valence top, and can make the holes' density-of-states mass lighter.", "The remaining notes are on the crystal's structure and ground state.", "The gap of a halide in r²SCAN+rVV10 is typically 25 to 35% too narrow, by our tests.", "With spin–orbit coupling a gap in r²SCAN+rVV10 is usually too narrow, so it needn't be nearer the real one than the gap without."], "structure": {"cell": {"a": 4.996, "c": 24.535}, "sites": [["Rb", "6c", 0, 0, 0.244], ["I", "3a", 0, 0, 0], ["Br", "3b", 0, 0, 0.5]], "relaxed_in": "r²SCAN+rVV10", "starting_structure": "a calculated one from the Alexandria database"}, "values": {"electron_mass_mₑ": 0.37, "electron_masses_by_direction_mₑ": {"in the ab plane": 0.37, "along c": 0.36}, "electron_density_of_states_mass_mₑ": 0.36, "effective_density_of_conduction_states_at_300_K_per_cm3": 5.5e+18, "conduction_bottom_at": "Γ", "distance_to_the_next_conduction_band_eV": 1.84, "hole_mass_mₑ": 3.6, "hole_masses_by_direction_mₑ": {"in the ab plane": 2.6, "along c": 19}, "hole_density_of_states_mass_mₑ": 5.7, "effective_density_of_valence_states_at_300_K_per_cm3": 3.4e+20, "valence_top_at": "Γ", "distance_to_the_next_valence_band_eV": 0.0}, "ground_state": {"method": "r²SCAN+rVV10", "program": "dft", "energy_above_hull_meV_per_atom": 6, "magnetic_order": "none"}, "notes_on_the_results": {"notes": ["Two bands meet at the valence top, to within 5 meV."]}, "run_times": {"this_property": ["r²SCAN+rVV10 single point with band energies, 4 runs (4 atoms, 64 k-points): from 7 s (bands at 18 k-points) to 20 s (bands at 185 k-points) on 4 vCPUs (Intel Xeon), summing to 46 s.", "r²SCAN+rVV10 single point with band energies, 2 runs (4 atoms, 64 k-points, bands at 320 k-points): 4 to 9 s each on 16 vCPUs (Intel Xeon).", "BoltzTraP2, band interpolation and Boltzmann transport (4 atoms, 4 bands, 319 irreducible k-points): 11 s on 4 vCPUs (AMD EPYC).", "Together these used 7.3 vCPU-minutes."]}}